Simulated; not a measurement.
{"formula": "ZrSbSe", "space_group": "Immm", "property": "plasma frequency and Fermi velocity", "method": {"name": "r²SCAN", "program": "The DFT code and BoltzTraP2 26.3.1", "known_error": "In our tests on 28 metals, its plasma frequencies missed the measured ones by 13% in the median and were mostly too high, most of all in the magnets Fe and FeSn, at 1.7 and 2.6 times the measured."}, "notes": ["BoltzTraP2 interpolated the bands from 13936 irreducible k-points. The sums over the Fermi surface are at 300 K, without spin–orbit coupling. The plasma frequency is Drude's, unscreened. All electrons are taken to have one mean free path λ, which isn't calculated. Correlations that make electrons heavier are left out."], "caution": "Some of these results are doubtful; see the notes after them.", "structure": {"cell": {"a": 3.822, "b": 5.65, "c": 13.109}, "sites": [["Zr", "4i", 0, 0, 0.3596], ["Sb", "4g", 0, 0.2429, 0], ["Se", "4j", 0.5, 0, 0.2108]], "relaxed_in": "r²SCAN", "starting_structure": "a calculated one from the Alexandria database"}, "values": {"plasma_frequency_eV": 1.47, "rms_fermi_velocity_1e5_m_per_s": 3.43, "resistivity_times_mean_free_path_1e-16_ohm_m2": 91.4, "lowest_plasma_frequency_eV": 0.77, "highest_plasma_frequency_eV": 2.24, "resistivity_times_mean_free_path_along_best_axis_1e-16_ohm_m2": 42.0, "resistivity_times_mean_free_path_along_worst_axis_1e-16_ohm_m2": 287}, "ground_state": {"method": "r²SCAN", "program": "dft", "energy_above_hull_meV_per_atom": 31, "magnetic_order": "none"}, "notes_on_the_results": {"notes": ["The plasma frequency is 2.24 eV along a, 0.92 along c and 0.77 along b, with a root mean square of 1.47. On their own k-mesh, these sums have 0.16 states per eV and atom at the Fermi level.", "The resistivity times λ is 42.0 × 10⁻¹⁶ Ω m² along a, 181 along c and 287 along b, with a harmonic mean of 91.4.", "In this method it has few carriers, whose number rests on a slight overlap of the bands, so these figures are only rough."]}, "run_times": {"this_property": ["r²SCAN single point with band energies (6 atoms, 320 k-points, bands at 100 k-points): 16 s on 4 vCPUs (AMD EPYC).", "r²SCAN single point with band energies, 15 runs (6 atoms, 320 k-points): from 6 s (bands at 320 k-points) to 31 s (bands at 2,788 k-points) on 16 vCPUs (AMD EPYC), summing to 4.7 min.", "BoltzTraP2, band interpolation and Boltzmann transport, 4 runs (6 atoms, 4 bands): from 4 s (100 irreducible k-points) to 18 s (1,737 irreducible k-points) on 4 vCPUs (AMD EPYC), summing to 32 s.", "BoltzTraP2, band interpolation and Boltzmann transport, 2 runs (6 atoms, 4 bands): 68 s (4,847 irreducible k-points) and 13 min (13,936 irreducible k-points) on 32 vCPUs (Intel Xeon).", "Together these used 8.7 vCPU-hours."]}}